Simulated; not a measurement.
{"formula": "LiRh2Be2", "space_group": "P4/mbm", "property": "orbital make-up of the electronic states", "method": {"name": "r²SCAN, with Löwdin's projections of the states", "program": "our DFT code", "known_error": "In our tests on 61 crystals, our DFT code and VASP agreed within 0.05 eV on a centre and 1 point on a share nine times in ten, but another choice of orbitals often changes a share by 10 to 60% of itself, and typically moves a centre by 0.1 eV, or by 0.3 for an early metal's d and 0.7 for a metal's p."}, "notes": ["Our DFT code projects the states on free atoms' orbitals, made orthogonal by Löwdin's method, and our own script averages over energy, so counts and shares are approximate.", "A shell's centre is the mean energy of the middle 80% of its filled states, over all its element's atoms, and its marks are the means around their 10% and 90% points. Its count includes its share of the bonds, so a formally empty shell has one too.", "Energies are from the Fermi level, and states are counted down to −12 eV. A shell may have gaps between its marks, so its centre is a mean and needn't be a level. Weight in a distant band can pull a mark far out, and the centre too.", "Densities of states are of both spins, and are converged to about 5%, except beside narrow peaks and in dips. Those at the Fermi level are averaged over about 0.1 eV, so beside a steep edge they take in its tail.", "The rest of the states lies in shells that aren't named, such as most elements' outer s, or in no orbital, as between the atoms. Most metals' empty p shells aren't projected on, so their neighbours' counts and shares take in part of that weight."], "structure": {"cell": {"a": 6.08, "c": 2.913}, "sites": [["Li", "2a", 0, 0, 0], ["Rh", "4h", 0.1684, 0.6684, 0.5], ["Be", "4g", 0.374, 0.874, 0]], "relaxed_in": "r²SCAN", "starting_structure": "a calculated one from the Open Quantum Materials Database"}, "values": {"filled_shells": {"Rh 4d": {"electrons_per_atom": 8.4, "centre_eV": -2.58, "lower_mark_eV": -4.6, "upper_mark_eV": -0.9}}, "states_at_the_fermi_level_per_eV_per_atom": 0.3, "mean_states_per_eV_per_atom_in_ranges_from_the_fermi_level": {"−1.5 to 0 eV": 0.62, "−0.3 to 0 eV": 0.4, "0 to 0.3 eV": 0.28, "0 to 1.5 eV": 0.23}, "shares_at_the_fermi_level_percent": {"Rh 4d": 65, "the rest": 35}, "states_at_the_fermi_level_per_eV_per_atom_of_its_element": {"Rh 4d": 0.48}}, "ground_state": {"method": "r²SCAN", "program": "our DFT code", "energy_above_hull_meV_per_atom": 0, "magnetic_order": "none"}, "notes_on_the_results": {"notes": ["Within 1.5 eV of the Fermi level the density of states, per eV and atom and averaged over about 0.1 eV, is highest (1.04) at −1.30 eV. Within 1.5 eV of the Fermi level it is lowest (0.13) at +0.85 eV."]}, "run_times": {"this_property": ["Our DFT code, r²SCAN single point with density of states (10 atoms, 432 k-points, 2,662-point k-mesh for the density of states): 15 s on 16 vCPUs (Intel Xeon)."]}}